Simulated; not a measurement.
{"formula": "CaZrO3", "space_group": "Pnma", "property": "relaxed structure and ground state", "method": {"name": "revPBE+D3", "program": "dft", "in_general": "The crystal is relaxed with density functional theory in a plane-wave PAW code, using revPBE+D3, with spin. That is revPBE, a GGA functional, with the D3(BJ) correction for dispersion forces. DFT starts from a learned potential's guess (PET-MAD or PET-OMat) where that lies near the starting structure, and from the starting structure too where the guess goes far. A few collinear magnetic orders are tried wherever a moment survives, and the relaxation keeps the starting symmetry unless such an order lowers it. All this is at 0 K, for perfectly ordered crystals, without zero-point energy, spin–orbit coupling or a Hubbard U."}, "values": {"volume_Å3_per_atom": 12.87, "density_g_per_cm3": 4.63, "formation_energy_eV_per_atom": -3.315, "band_gap_eV": 4.07, "least_direct_gap_eV": 4.07, "magnetic_order": "none"}, "structure": {"cell": {"a": 5.769, "b": 8.009, "c": 5.573}, "sites": [["Ca", "4c", 0.0516, 0.25, 0.4869], ["Zr", "4a", 0, 0, 0], ["O", "4c", 0.4585, 0.25, 0.6089], ["O", "8d", 0.1988, 0.5574, 0.6959]], "relaxed_in": "revPBE+D3", "starting_structure": "a measured one from the Crystallography Open Database", "before_relaxation": {"space_group": "Pnma", "cell": {"a": 5.759, "b": 8.007, "c": 5.583}, "sites": [["Ca", "4c", 0.0495, 0.25, 0.4878], ["Zr", "4a", 0, 0, 0], ["O", "4c", 0.4599, 0.25, 0.6044], ["O", "8d", 0.2, 0.5554, 0.6976]]}}, "measured": ["Measured at an unlisted temperature: a = 5.759 Å, b = 8.007 Å and c = 5.583 Å (Levin et al., Journal of Solid State Chemistry 175, 170, 2003; COD 1532747). The relaxed volume is the same. In the measured cell, the relaxed fractional coordinates put every atom within 0.03 Å of its measured place."], "notes_on_the_results": {"notes": ["Relaxed CaZrO₃: space group Pnma, 20 atoms in the primitive cell, 12.87 Å³ per atom, 4.63 g/cm³", "Neighbours: Ca has 8 O at 2.32 to 2.85 Å [1 more O at 3.36 Å]. Zr has 6 O (4 at 2.10 and 2 at 2.11 Å) [ZrO₆ octahedron]. O1 has 2 Zr at 2.11 Å and 2 Ca at 2.32 and 2.44 Å. O2 has 2 Zr at 2.10 Å (145° apart) and 3 Ca (1 at 2.35, 1 at 2.66 and 1 at 2.85 Å). The shortest Ca–Zr distance is 3.27 Å and Ca–Ca 3.91 Å.", "Formation energy: −3.315 eV per atom, from fcc Ca (space group Fm-3m), hcp Zr (space group P6_3/mmc) and O₂ molecules.", "Magnetism: no moments survive from a start with parallel spins.", "Band gap (revPBE+D3): 4.07 eV, direct, at Γ."]}, "run_times": {"this_calculation": ["revPBE+D3 single point, 2 runs (20 atoms): 9 s (36 k-points, spin-polarised) and 21 s (150 k-points) on 4 vCPUs (AMD EPYC).", "revPBE+D3 relaxation (20 atoms, 36 k-points, 5 steps): 15 s on 4 vCPUs (AMD EPYC).", "revPBE+D3 single point with band energies, 2 runs (20 atoms, 36 k-points): 15 s (bands at 15 k-points) and 38 s (bands at 72 k-points) on 4 vCPUs (AMD EPYC).", "s-dftd3, D3 dispersion energies at several volumes (20 atoms): 1 s on 4 vCPUs (Intel Xeon).", "Together these used 6.6 vCPU-minutes."]}}